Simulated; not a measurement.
{"formula": "CaIrGa3", "space_group": "I4mm", "property": "orbital make-up of the electronic states", "method": {"name": "r²SCAN, with Löwdin's projections of the states", "program": "our DFT code", "known_error": "In our tests on 61 crystals, our DFT code and VASP agreed within 0.05 eV on a centre and 1 point on a share nine times in ten, but another choice of orbitals often changes a share by 10 to 60% of itself, and typically moves a centre by 0.1 eV, or by 0.3 for an early metal's d and 0.7 for a metal's p."}, "notes": ["Our DFT code projects the states on free atoms' orbitals, made orthogonal by Löwdin's method, and our own script averages over energy, so counts and shares are approximate.", "A shell's centre is the mean energy of the middle 80% of its filled states, over all its element's atoms, and its marks are the means around their 10% and 90% points. Its count includes its share of the bonds, so a formally empty shell has one too.", "Energies are from the Fermi level, and states are counted down to −12 eV, or −17 for Ga 4s and Ga 4p. A shell may have gaps between its marks, so its centre is a mean and needn't be a level. Weight in a distant band can pull a mark far out, and the centre too.", "Densities of states are of both spins, and are converged to about 5%, except beside narrow peaks and in dips. Those at the Fermi level are averaged over about 0.1 eV, so beside a steep edge they take in its tail.", "The rest of the states lies in shells that aren't named, such as most elements' outer s, or in no orbital, as between the atoms. Most metals' empty p shells aren't projected on, so their neighbours' counts and shares take in part of that weight.", "The empty d shell of Ca is projected on for the shares, and not for the counts.", "The d shell of Ca is wide enough to take in part of the neighbours' states, so its weight at the Fermi level can be too high.", "These states are calculated without spin–orbit coupling, which would split Ir 5d."], "structure": {"cell": {"a": 4.247, "c": 10.659}, "sites": [["Ca", "2a", 0, 0, 0], ["Ir", "2a", 0, 0, 0.3738], ["Ga", "2a", 0, 0, 0.6002], ["Ga", "4b", 0, 0.5, 0.2539]], "relaxed_in": "r²SCAN", "starting_structure": "a calculated one from the Alexandria database"}, "values": {"filled_shells": {"Ir 5d": {"electrons_per_atom": 8.2, "centre_eV": -2.65, "lower_mark_eV": -4.5, "upper_mark_eV": -1.1}, "Ga 4s": {"electrons_per_atom": 1.2, "centre_eV": -6.54, "lower_mark_eV": -9.7, "upper_mark_eV": -2.2}, "Ga 4p": {"electrons_per_atom": 2.2, "centre_eV": -3.38, "lower_mark_eV": -7.9, "upper_mark_eV": -0.6}}, "states_at_the_fermi_level_per_eV_per_atom": 0.46, "mean_states_per_eV_per_atom_in_ranges_from_the_fermi_level": {"−1.5 to 0 eV": 0.49, "−0.3 to 0 eV": 0.43, "0 to 0.3 eV": 0.45, "0 to 1.5 eV": 0.4}, "shares_at_the_fermi_level_percent": {"Ga 4p": 48, "Ir 5d": 25, "Ca 3d": 15, "Ga 4s": 6, "the rest": 6}, "states_at_the_fermi_level_per_eV_per_atom_of_its_element": {"Ca 3d": 0.34, "Ir 5d": 0.58, "Ga 4s": 0.05, "Ga 4p": 0.37}}, "ground_state": {"method": "r²SCAN", "program": "our DFT code", "energy_above_hull_meV_per_atom": 88, "magnetic_order": "none"}, "notes_on_the_results": {"notes": ["Within 1.5 eV of the Fermi level the density of states, per eV and atom and averaged over about 0.1 eV, is highest (0.67) at −1.15 eV. Within 1.5 eV of the Fermi level it is lowest (0.33) at the upper end of that range."]}, "run_times": {"this_property": ["Our DFT code, r²SCAN single point with density of states, 2 runs (5 atoms, 9×9×9 k-mesh, 17×17×17 k-mesh for the density of states): 40 to 41 s each on 4 vCPUs (AMD EPYC).", "Of these, the runs added for the analysis of the shells (methods run: r²SCAN) used 2.7 vCPU-minutes.", "Of these, the runs added for the analysis of the Fermi level (methods run: r²SCAN) used 2.7 vCPU-minutes.", "A calculation may also rest on runs that weren't added for it."]}}